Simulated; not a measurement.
{"material": "amorphous Ta₂O₅", "defect": "O vacancy", "method": "These results are calculated by density functional theory, in the hybrid HSE06 unless a key names another functional. The film is modelled by 6 periodic cells, with no surface, which were chosen from 8 for a low energy and a wide gap. First the learned potential PET-MAD-S 1.6 quenched them from the melt at about 70 K/ps, with springs to keep hot anions from pairing. r²SCAN then aged each by keeping whichever of over 100 local disturbances lowered it, and r²SCAN+rVV10 relaxed it to zero stress. Plain r²SCAN then relaxed its atoms once more. Each site is a random O atom of a cell. The film only relaxes about the defect, and isn't melted or annealed with it. The search can move the defect by a bond or more, and to another place at each charge. Our plane-wave PAW DFT code relaxed each charge at fixed volume and spin, first in r²SCAN (500 eV) from distorted starts and from the neighbouring charges' structures, and then in HSE06 (450 eV) from the best of those, at Γ. Spin–orbit coupling and zero-point motion are left out. Charged cells have Kumagai and Oba's correction, and vertical levels that of Gake et al., both in our own code, with the film's dielectric constants from perturbation theory in r²SCAN, at Γ in one to three of its cells.", "known_error": "In our tests, mostly on vacancies, H and main-group guests in oxides and nitrides, a site's thermodynamic level in HSE06 moved by 0.05 eV in VASP at the same structures (root mean square), by 0.2 in a cell four times as large, and by 0.2 with 60% more starts, which moved a mean of six sites by 0.1. Most hardly moved, and a few by 1 eV or more. Those starts moved HSE06's vertical levels by 0.4 eV, and formation energies in both HSE06 and r²SCAN by 0.2, apart from two sites in Si₃N₄. Where we compared them, HSE06's gaps of such cells lay from about 1.5 eV under measured ones (SiO₂ and AlN) to about 1 over (Nb₂O₅), so whether a level near an edge is in a real film's gap isn't settled.", "check_against_measurements": "In HSE06, eleven vertical levels in amorphous oxides were 0.9 eV from measured absorption, photoemission and detrapping energies (root mean square), which misses our bar of 0.6, though an absorption also has the attraction that these leave out. The error in a change was 1.2 eV, against 2.1 for predicting none. HSE06's thermodynamic levels in two silicate glasses failed against redox potentials in melts: under 80% of pairs were in order, and changes were worse than predicting none. A melt compensates each charge and these cells don't, and the errors follow the defect's charge, by about 1 eV for each unit.", "definitions": "A level is the Fermi level at which two relaxed charges are equal in energy, whatever barrier lies between them. A vertical level keeps the atoms of its first charge, and has no attraction between electron and hole. Each method's edges are its own highest filled and lowest empty levels of the same cell with nothing added. They can be tail states, and they and the film's own traps can lie on the miscoordinated atoms that a fast quench leaves. U is the level at which a charge gains an electron less that at which it loses one. It is given only at sites where every carrier is on or beside the defect, so its mean needn't be the difference of the mean levels. A carrier counts as spread if under about half of it lies in a sphere of 15 atoms' volume. So small a cell can't hold a shallow, hydrogen-like state. A state with no unpaired electron is spin-restricted. Each method has its own state of each charge, which is the lowest that it found, except that one with a spread carrier has to be 0.7 eV lower to count, and one with a carrier trapped elsewhere 0.5 eV. Charges that weren't tried can be lower, as the film itself can trap further carriers. A bond is any contact within 0.45 Å of the covalent radii's sum that no third atom bridges at over 80°. Formation energies have the Fermi level at the method's own valence edge, and exchange atoms with O₂ molecules. They leave out what the glass itself gained, where undoing the defect shows a gain. That as first relaxed is of the vacancy where it was made, with no search. An atom's spin or share is that in its Voronoi cell.", "charges_tried": ["+2", "+1", "0", "−1", "−2"], "site": "4 of 12", "place_angstrom": [8.61, 5.39, 2.57], "bonds_of_the_O_that_was_there_in_r2scan": "Ta at 1.94, Ta at 2.03 Å", "the_host_cells_atoms_by_number_of_bonds_in_r2scan": {"O": {"2": 60, "3": 15}, "Ta": {"4": 1, "5": 14, "6": 14, "7": 1}}, "structure_before_relaxing_made_from_the_r2scan_host": {"lattice_angstrom": [[11.385, -0.149, 0.019], [-0.15, 11.592, -0.033], [0.018, -0.032, 11.585]], "positions_angstrom": {"O1": [10.08, 2.67, 7.03], "O2": [6.6, 0.81, 3.03], "O3": [1.36, 6.99, 7.25], "O4": [3.78, 0.42, 7.86], "O5": [0.48, 7.33, 9.8], "O6": [8.26, 4.22, 11.68], "O7": [0.49, 2.14, 9.58], "O8": [6.89, 9.37, 9.47], "O9": [7.6, 3.61, 7.08], "O10": [2.51, 10.36, 0.51], "O11": [4.69, 9.65, 7.81], "O12": [7.02, 8.35, 1.96], "O13": [11.04, 9.82, 5.12], "O14": [7.84, -1.3, 3.63], "O15": [6.18, 9.3, 5.57], "O16": [6.3, 3.47, 1.63], "O17": [4.39, 12.11, 4.33], "O18": [3.3, 6.65, 11.03], "O19": [7.62, 5.57, 5.23], "O20": [2.9, 8.93, 9.8], "O21": [3.16, 3.26, 3.51], "O22": [10.96, 4.2, 2.57], "O23": [5.86, 11.61, 6.14], "O24": [5.0, 9.76, 3.15], "O25": [5.49, 5.91, 6.39], "O26": [0.71, 3.21, 4.6], "O27": [2.99, 5.38, 8.45], "O28": [10.39, 6.23, 0.28], "O29": [1.05, 8.03, 0.74], "O30": [7.23, 1.32, 10.94], "O31": [9.91, 0.61, 10.91], "O32": [1.83, 5.92, 3.08], "O33": [3.13, 7.97, 2.15], "O34": [2.7, 1.44, 5.53], "O35": [10.83, 11.57, 8.2], "O36": [8.93, 3.02, 9.53], "O37": [5.44, 6.15, 1.56], "O38": [9.92, 4.56, 5.12], "O39": [10.57, 9.06, 7.38], "O40": [4.81, 8.71, 12.05], "O41": [4.74, -0.13, -0.85], "O42": [8.76, 2.34, 4.22], "O43": [1.4, 4.73, 10.34], "O44": [5.26, 4.44, 10.68], "O45": [5.44, 7.28, 4.06], "O46": [7.19, 8.03, 7.38], "O47": [10.53, 6.99, 5.65], "O48": [8.7, 2.24, 1.59], "O49": [7.46, 10.57, 0.38], "O50": [10.63, 3.26, 0.09], "O51": [1.69, 3.47, 1.33], "O52": [5.51, 6.9, 9.08], "O53": [4.97, 2.94, 6.67], "O54": [10.93, 4.89, 8.23], "O55": [8.29, 5.77, 8.56], "O56": [1.56, 8.15, 4.63], "O57": [6.59, 11.63, 8.61], "O58": [1.82, 9.71, 7.11], "O59": [1.99, 11.42, 9.68], "O60": [3.05, 2.33, 10.8], "O61": [9.18, 7.98, 10.01], "O62": [1.12, 0.97, 0.16], "O63": [9.67, 8.7, 1.1], "O64": [7.14, 6.5, 11.04], "O65": [0.72, 9.73, 2.76], "O66": [3.63, 1.03, 1.75], "O67": [6.24, 3.42, 4.28], "O68": [1.26, 0.86, 3.19], "O69": [10.63, 0.6, 5.22], "O70": [8.32, 10.63, 6.8], "O71": [10.82, 6.96, 3.08], "O72": [11.19, 9.85, 10.6], "O73": [8.25, 7.74, 4.51], "O74": [9.77, 11.05, 2.4], "Ta75": [10.14, 10.75, 6.67], "Ta76": [4.39, 1.2, 6.33], "Ta77": [9.17, 4.08, 8.09], "Ta78": [6.02, 10.81, 4.24], "Ta79": [3.07, 0.58, 0.01], "Ta80": [1.41, 4.15, 3.03], "Ta81": [7.3, 2.46, 2.95], "Ta82": [11.18, 10.98, 3.55], "Ta83": [1.27, 3.03, 11.06], "Ta84": [6.26, 4.25, 5.96], "Ta85": [4.24, 5.78, 9.75], "Ta86": [8.92, 2.14, 11.29], "Ta87": [6.42, 4.98, 0.48], "Ta88": [9.8, 4.78, 1.17], "Ta89": [3.02, 1.44, 3.56], "Ta90": [6.43, 11.18, 10.41], "Ta91": [1.08, 5.91, 8.8], "Ta92": [5.16, 7.96, 2.25], "Ta93": [10.33, 2.7, 5.2], "Ta94": [8.29, 9.75, 1.81], "Ta95": [1.19, 7.81, 2.8], "Ta96": [0.49, 8.29, 6.22], "Ta97": [10.72, 8.1, 11.14], "Ta98": [2.96, 10.22, 8.42], "Ta99": [6.54, 9.98, 7.49], "Ta100": [7.51, 7.32, 9.38], "Ta101": [2.94, 8.55, 11.71], "Ta102": [0.22, 0.26, 10.04], "Ta103": [6.63, 7.31, 5.51], "Ta104": [9.4, 6.22, 4.26]}}, "gap_in_hse06_ev": 5.05, "gap_in_r2scan_ev": 3.94, "levels": [{"charges": "+2/+1", "above_valence_edge_in_hse06_ev": 4.35, "below_conduction_edge_in_hse06_ev": 0.7, "above_valence_edge_in_r2scan_ev": 3.56}, {"charges": "+1/0", "above_valence_edge_in_hse06_ev": 4.24, "below_conduction_edge_in_hse06_ev": 0.81, "above_valence_edge_in_r2scan_ev": 3.44}, {"charges": "0/−1", "above_valence_edge_in_hse06_ev": 5.16, "below_conduction_edge_in_hse06_ev": -0.11, "above_valence_edge_in_r2scan_ev": 4.3, "notes_on_hse06": ["Here it lies above the conduction edge, so charge −1 is at best metastable."]}, {"charges": "−1/−2", "above_valence_edge_in_hse06_ev": 4.41, "below_conduction_edge_in_hse06_ev": 0.64, "above_valence_edge_in_r2scan_ev": 3.65}, {"charges": "+2/0", "above_valence_edge_in_hse06_ev": 4.3, "below_conduction_edge_in_hse06_ev": 0.76, "above_valence_edge_in_r2scan_ev": 3.5}, {"charges": "0/−2", "above_valence_edge_in_hse06_ev": 4.79, "below_conduction_edge_in_hse06_ev": 0.26, "above_valence_edge_in_r2scan_ev": 3.98}], "vertical_levels": [{"from_charge": "+1", "to_charge": "+2", "above_valence_edge_in_hse06_ev": 2.88, "below_conduction_edge_in_hse06_ev": 2.17}, {"from_charge": "+1", "to_charge": "0", "above_valence_edge_in_hse06_ev": 5.06, "below_conduction_edge_in_hse06_ev": -0.01, "notes_on_hse06": ["Here it lies within the conduction band."]}, {"from_charge": "0", "to_charge": "+1", "above_valence_edge_in_hse06_ev": 3.21, "below_conduction_edge_in_hse06_ev": 1.84}, {"from_charge": "−1", "to_charge": "0", "above_valence_edge_in_hse06_ev": 3.52, "below_conduction_edge_in_hse06_ev": 1.54}, {"from_charge": "−2", "to_charge": "−1", "above_valence_edge_in_hse06_ev": 3.8, "below_conduction_edge_in_hse06_ev": 1.25}], "u_by_charge_in_hse06_ev": {"+1": -0.1, "0": 0.92, "−1": -0.75}, "neutral_formation_energy_as_first_relaxed_in_hse06_ev": 5.81, "neutral_formation_energy_as_first_relaxed_in_r2scan_ev": 5.98, "states_in_hse06": [{"charge": "+2", "unpaired_electrons": 0, "lowest_of_the_charges_tried_at_fermi_levels": "below 4.30 eV", "formation_energy_in_hse06_ev": -3.29, "formation_energy_in_r2scan_ev": -1.52, "correction_included_in_hse06_ev": 0.06, "O_atoms_that_moved_over_1.2_angstrom_and_may_have_moved_the_defect": 2, "other_minima": [{"uncorrected_energy_over_this_in_hse06_ev": 0.16, "unpaired_electrons": 0}], "unpaired_electrons_tried_in_either_method": [0], "starts": {"HSE06": 2, "r²SCAN": 13}, "largest_force_ev_per_angstrom": 0.016, "relaxed_positions_of_atoms_that_moved_over_0.15_angstrom": {"O1": [9.91, 2.47, 7.17], "O3": [1.09, 6.76, 7.1], "O4": [3.42, 0.36, 7.47], "O6": [8.48, 4.3, 12.08], "O17": [4.19, 11.9, 4.33], "O19": [7.35, 5.4, 5.05], "O21": [2.89, 3.28, 2.92], "O22": [9.31, 5.15, 2.89], "O26": [0.33, 3.57, 4.44], "O28": [10.4, 6.21, 0.12], "O31": [9.89, 0.75, 10.81], "O32": [2.38, 5.96, 3.69], "O34": [2.98, 2.08, 5.25], "O35": [10.9, 11.41, 8.21], "O36": [8.72, 3.27, 9.64], "O37": [5.63, 6.14, 1.52], "O38": [9.7, 4.59, 5.88], "O39": [10.48, 8.88, 7.18], "O42": [8.73, 2.53, 4.29], "O47": [10.76, 6.97, 4.99], "O48": [8.57, 2.0, 1.63], "O51": [0.8, 3.98, 1.45], "O53": [4.95, 2.88, 6.97], "O54": [10.95, 4.73, 8.42], "O55": [8.38, 5.9, 8.41], "O56": [1.72, 8.25, 4.6], "O58": [1.76, 9.49, 7.15], "O60": [3.02, 2.43, 11.12], "O64": [7.3, 6.42, 10.95], "O65": [0.64, 9.45, 2.73], "O67": [6.05, 3.11, 4.47], "O68": [1.39, 0.69, 3.29], "O71": [11.67, 5.92, 2.48], "O73": [8.24, 7.57, 4.81], "Ta80": [1.46, 4.47, 3.21], "Ta82": [11.3, 10.79, 3.48], "Ta84": [6.1, 4.14, 6.06], "Ta87": [6.58, 4.99, 0.46], "Ta88": [10.32, 4.82, 1.21], "Ta89": [3.07, 1.45, 3.41], "Ta92": [5.31, 7.96, 2.18], "Ta93": [10.23, 2.54, 5.37], "Ta95": [1.49, 7.61, 2.81], "Ta96": [0.54, 8.2, 6.09], "Ta104": [9.22, 5.92, 4.62]}}, {"charge": "+1", "unpaired_electrons": 1, "carriers": "on or beside the defect", "formation_energy_in_hse06_ev": 1.06, "formation_energy_in_r2scan_ev": 2.04, "correction_included_in_hse06_ev": -0.01, "O_atoms_that_moved_over_1.2_angstrom_and_may_have_moved_the_defect": 2, "atoms_with_most_spin": [{"atom": "Ta88", "spin": 0.32, "from_where_the_vacancy_was_made_angstrom": 2.2, "bonds": "O at 1.82, O at 2.01, O at 2.02, O at 2.10, O at 2.15, O at 2.16 Å"}, {"atom": "Ta80", "spin": 0.28, "from_where_the_vacancy_was_made_angstrom": 4.2, "bonds": "O at 1.85, O at 1.92, O at 1.93, O at 1.95, O at 2.14 Å"}], "other_minima": [{"uncorrected_energy_over_this_in_hse06_ev": 0.59, "unpaired_electrons": 1}], "unpaired_electrons_tried_in_either_method": [1], "starts": {"HSE06": 4, "r²SCAN": 17}, "largest_force_ev_per_angstrom": 0.028, "relaxed_positions_of_atoms_that_moved_over_0.15_angstrom": {"O1": [9.91, 2.46, 7.2], "O2": [6.39, 0.82, 3.1], "O3": [1.16, 6.77, 7.07], "O4": [3.38, 0.36, 7.46], "O6": [8.48, 4.25, 12.08], "O9": [7.46, 3.68, 7.22], "O16": [6.33, 3.55, 1.78], "O17": [4.13, 11.9, 4.35], "O19": [7.32, 5.4, 5.12], "O21": [2.68, 3.23, 2.87], "O22": [9.2, 5.15, 2.92], "O26": [0.26, 3.51, 4.44], "O27": [3.02, 5.55, 8.46], "O32": [2.31, 5.96, 3.59], "O33": [3.21, 7.86, 2.08], "O34": [2.98, 2.13, 5.26], "O35": [10.88, 11.4, 8.26], "O36": [8.84, 3.26, 9.68], "O37": [5.65, 6.15, 1.52], "O38": [9.65, 4.54, 5.87], "O39": [10.46, 8.87, 7.23], "O42": [8.68, 2.49, 4.3], "O43": [1.45, 4.63, 10.22], "O47": [10.68, 6.95, 5.11], "O48": [8.49, 1.96, 1.65], "O50": [10.61, 3.1, 0.25], "O51": [1.01, 4.33, 1.21], "O53": [4.92, 2.87, 7.02], "O54": [10.95, 4.79, 8.35], "O55": [8.37, 5.89, 8.42], "O58": [1.72, 9.51, 7.17], "O60": [3.03, 2.43, 11.11], "O64": [7.33, 6.42, 10.97], "O65": [0.62, 9.48, 2.74], "O67": [6.02, 3.11, 4.53], "O68": [1.33, 0.68, 3.34], "O71": [11.52, 6.09, 2.56], "O73": [8.18, 7.57, 4.78], "Ta80": [1.27, 4.51, 3.11], "Ta82": [11.25, 10.79, 3.51], "Ta84": [6.08, 4.14, 6.13], "Ta87": [6.61, 4.99, 0.46], "Ta88": [10.33, 4.81, 1.29], "Ta93": [10.19, 2.52, 5.37], "Ta95": [1.47, 7.62, 2.8], "Ta103": [6.46, 7.26, 5.55], "Ta104": [9.17, 5.91, 4.63]}}, {"charge": "0", "unpaired_electrons": 0, "carriers": "on or beside the defect", "lowest_of_the_charges_tried_at_fermi_levels": "above 4.30 eV and below 4.79 eV", "formation_energy_in_hse06_ev": 5.3, "formation_energy_in_r2scan_ev": 5.48, "O_atoms_that_moved_over_1.2_angstrom_and_may_have_moved_the_defect": 4, "other_minima": [{"uncorrected_energy_over_this_in_hse06_ev": 0.26, "unpaired_electrons": 0}, {"uncorrected_energy_over_this_in_hse06_ev": 0.51, "unpaired_electrons": 0}, {"uncorrected_energy_over_this_in_hse06_ev": 0.94, "unpaired_electrons": 2}], "unpaired_electrons_tried_in_either_method": [0, 2], "starts": {"HSE06": 4, "r²SCAN": 25}, "largest_force_ev_per_angstrom": 0.039, "relaxed_positions_of_atoms_that_moved_over_0.15_angstrom": {"O1": [9.91, 2.44, 7.22], "O2": [6.23, 0.92, 3.22], "O3": [1.25, 6.79, 7.1], "O4": [3.28, 0.42, 7.36], "O6": [8.46, 4.2, 12.1], "O7": [0.47, 2.18, 9.77], "O9": [7.44, 3.71, 7.34], "O11": [4.62, 9.86, 7.85], "O14": [7.67, -1.17, 3.52], "O16": [6.29, 3.57, 1.8], "O17": [3.98, 11.74, 4.42], "O19": [7.39, 5.48, 5.33], "O21": [2.32, 3.0, 2.6], "O22": [9.06, 5.15, 2.95], "O23": [5.83, 11.74, 6.06], "O25": [5.35, 5.91, 6.46], "O26": [0.29, 3.43, 4.5], "O27": [3.07, 5.52, 8.45], "O32": [2.28, 5.89, 3.45], "O33": [3.22, 7.85, 2.05], "O34": [3.29, 2.35, 5.01], "O35": [10.89, 11.42, 8.31], "O36": [8.95, 3.25, 9.71], "O37": [5.67, 6.16, 1.52], "O38": [9.64, 4.47, 5.85], "O39": [10.51, 8.89, 7.3], "O43": [1.48, 4.55, 10.15], "O47": [10.65, 6.92, 5.28], "O48": [8.39, 1.89, 1.65], "O50": [10.63, 3.03, 0.45], "O51": [1.02, 4.58, 1.07], "O53": [4.93, 2.86, 7.03], "O55": [8.41, 5.9, 8.43], "O58": [1.74, 9.54, 7.17], "O60": [3.04, 2.45, 11.17], "O64": [7.35, 6.4, 10.96], "O65": [0.61, 9.45, 2.76], "O66": [3.83, 0.94, 1.71], "O67": [6.15, 3.28, 4.57], "O68": [1.38, 0.56, 3.47], "O69": [10.59, 0.57, 5.37], "O71": [11.36, 6.19, 2.64], "O73": [8.17, 7.59, 4.7], "Ta75": [10.15, 10.65, 6.78], "Ta76": [4.37, 1.26, 6.18], "Ta78": [5.85, 10.78, 4.22], "Ta80": [1.12, 4.46, 3.02], "Ta81": [7.16, 2.46, 3.04], "Ta82": [11.24, 10.73, 3.55], "Ta83": [1.23, 3.07, 11.24], "Ta84": [6.07, 4.17, 6.21], "Ta86": [8.89, 2.21, 11.43], "Ta87": [6.62, 4.98, 0.46], "Ta88": [10.3, 4.81, 1.39], "Ta89": [3.0, 1.43, 3.35], "Ta93": [10.19, 2.51, 5.37], "Ta95": [1.45, 7.55, 2.8], "Ta102": [0.18, 0.25, 10.19], "Ta103": [6.47, 7.29, 5.55], "Ta104": [9.17, 5.92, 4.65]}}, {"charge": "−1", "unpaired_electrons": 1, "carriers": "on or beside the defect", "formation_energy_in_hse06_ev": 10.46, "formation_energy_in_r2scan_ev": 9.79, "correction_included_in_hse06_ev": 0.12, "atoms_with_most_spin": [{"atom": "Ta88", "spin": 0.39, "from_where_the_vacancy_was_made_angstrom": 1.8, "bonds": "O at 1.80, O at 2.04, O at 2.09, O at 2.13, O at 2.48 Å"}, {"atom": "Ta104", "spin": 0.31, "from_where_the_vacancy_was_made_angstrom": 2.1, "bonds": "O at 1.91, O at 1.96, O at 2.05, O at 2.06, O at 2.07, O at 2.27 Å"}], "other_minima": [{"uncorrected_energy_over_this_in_hse06_ev": -0.26, "unpaired_electrons": 1, "carriers": "some trapped elsewhere in the film"}], "unpaired_electrons_tried_in_either_method": [1], "starts": {"HSE06": 3, "r²SCAN": 25}, "largest_force_ev_per_angstrom": 0.018, "relaxed_positions_of_atoms_that_moved_over_0.15_angstrom": {"O1": [9.95, 2.38, 7.07], "O3": [1.45, 7.03, 7.37], "O5": [0.4, 7.19, 9.87], "O6": [8.16, 4.16, 11.38], "O16": [6.17, 3.43, 1.54], "O19": [7.63, 5.47, 4.95], "O21": [2.92, 3.33, 3.52], "O22": [10.53, 4.51, 3.02], "O25": [5.62, 5.92, 6.3], "O26": [0.52, 3.19, 4.67], "O28": [10.11, 6.25, 0.42], "O35": [10.93, 11.45, 8.21], "O36": [9.04, 3.07, 9.34], "O38": [9.78, 4.46, 5.7], "O47": [10.75, 6.82, 5.63], "O48": [8.67, 2.45, 1.52], "O51": [1.24, 3.42, 1.48], "O54": [11.08, 4.77, 8.16], "O55": [8.4, 5.78, 8.46], "O60": [2.99, 2.37, 11.01], "O73": [8.45, 7.63, 4.58], "Ta77": [9.26, 4.13, 7.85], "Ta80": [1.14, 4.18, 3.12], "Ta86": [8.91, 2.3, 11.11], "Ta88": [9.55, 4.75, 1.24], "Ta93": [10.19, 2.55, 5.27], "Ta103": [6.76, 7.32, 5.43], "Ta104": [9.54, 6.03, 4.39]}}, {"charge": "−2", "unpaired_electrons": 0, "carriers": "on or beside the defect", "lowest_of_the_charges_tried_at_fermi_levels": "above 4.79 eV", "formation_energy_in_hse06_ev": 14.88, "formation_energy_in_r2scan_ev": 13.43, "correction_included_in_hse06_ev": 0.3, "unpaired_electrons_tried_in_either_method": [0], "starts": {"HSE06": 1, "r²SCAN": 14}, "largest_force_ev_per_angstrom": 0.026, "relaxed_positions_of_atoms_that_moved_over_0.15_angstrom": {"O1": [9.93, 2.36, 7.09], "O3": [1.47, 7.02, 7.41], "O5": [0.42, 7.17, 9.9], "O6": [8.22, 4.16, 11.38], "O13": [11.21, 9.81, 5.19], "O16": [6.12, 3.4, 1.42], "O17": [4.37, 12.34, 4.26], "O19": [7.67, 5.58, 5.06], "O21": [2.76, 3.43, 3.4], "O22": [10.23, 4.83, 3.19], "O26": [0.28, 3.14, 4.4], "O28": [10.21, 6.2, 0.5], "O31": [9.87, 0.63, 10.76], "O32": [1.48, 5.9, 2.76], "O34": [2.65, 1.6, 5.48], "O35": [10.97, 11.44, 8.18], "O36": [8.96, 3.03, 9.3], "O38": [9.78, 4.45, 5.78], "O42": [8.59, 2.44, 4.2], "O47": [10.71, 6.81, 5.84], "O48": [8.72, 2.43, 1.51], "O50": [10.59, 3.21, -0.05], "O51": [1.31, 3.14, 1.39], "O54": [11.07, 4.75, 8.23], "O55": [8.39, 5.8, 8.44], "O56": [1.63, 8.01, 4.67], "O67": [6.18, 3.55, 4.11], "O69": [10.51, 0.5, 5.22], "O71": [10.73, 7.27, 3.31], "O73": [8.42, 7.75, 4.6], "Ta77": [9.25, 4.1, 7.83], "Ta78": [5.97, 10.96, 4.15], "Ta80": [0.76, 4.22, 2.86], "Ta81": [7.22, 2.6, 2.74], "Ta86": [8.91, 2.29, 11.08], "Ta87": [6.6, 5.05, 0.54], "Ta88": [9.71, 4.62, 1.23], "Ta89": [2.9, 1.66, 3.5], "Ta91": [1.14, 5.81, 8.89], "Ta93": [10.08, 2.51, 5.26], "Ta96": [0.67, 8.27, 6.3], "Ta104": [9.57, 6.15, 4.55]}}]}